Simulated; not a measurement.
{"formula": "CuN3", "space_group": "I4_1/amd", "property": "relaxed structure and ground state", "method": {"name": "PBE", "program": "VASP 6.6.1", "in_general": "The crystal is relaxed with density functional theory in VASP, a plane-wave PAW code, using PBE, a GGA functional, with spin. DFT starts from a learned potential's guess (PET-MAD or PET-OMat) where that lies near the starting structure, and from the starting structure too where the guess goes far. A few collinear magnetic orders are tried wherever a moment survives, and the relaxation keeps the starting symmetry unless such an order lowers it. All this is at 0 K, for perfectly ordered crystals, without zero-point energy, spin–orbit coupling, a Hubbard U or long-range dispersion forces. VASP gives the energies, forces and stresses, and our own optimiser moves the atoms and the cell, with the stress corrected for the finite cutoff."}, "values": {"volume_Å3_per_atom": 19.67, "density_g_per_cm3": 2.23, "formation_energy_eV_per_atom": 0.583, "band_gap_eV": 2.1, "least_direct_gap_eV": 2.1, "magnetic_order": "none"}, "structure": {"origin_choice": 2, "cell": {"a": 10.401, "c": 5.817}, "sites": [["Cu", "8c", 0, 0, 0], ["N", "8d", 0, 0, 0.5], ["N", "16h", 0, 0.0313, 0.6942]], "relaxed_in": "PBE", "starting_structure": "a measured one from the Crystallography Open Database", "before_relaxation": {"space_group": "I4_1/a", "origin_choice": 2, "cell": {"a": 8.653, "c": 5.594}, "sites": [["Cu", "8c", 0, 0, 0], ["N", "8d", 0, 0, 0.5], ["N", "16f", 0.077, 0.077, 0.375]]}}, "measured": ["The calculation began from the structure of COD 2310148 (Wilsdorf, Acta Crystallographica, 1948, doi:10.1107/S0365110X48000314)."], "notes_on_the_results": {"notes": ["Relaxed CuN₃: space group I4_1/amd, 16 atoms in the primitive cell, 19.67 Å³ per atom, 2.23 g/cm³", "The crystal began in space group I4_1/a with 16 atoms in the primitive cell, and ended within 0.03 Å of this higher symmetry.", "Neighbours: Cu has 2 N at 1.81 Å (180° apart). N1 has 2 N at 1.18 Å (180° apart). N2 has 1 N at 1.18 Å and 1 Cu at 1.81 Å (N–N–Cu 154°). The shortest Cu–Cu distance is 3.95 Å.", "The strongest bonds, judged by their lengths, form chains, and the shortest contact between those is Cu–N at 3.47 Å.", "DFT ends in this structure both from the starting structure and from a learned potential's guess.", "Formation energy: 0.583 eV per atom, from fcc Cu (space group Fm-3m) and N₂ molecules.", "Magnetism: no moments survive from a start with parallel spins.", "Band gap (PBE): 2.10 eV, direct, at Γ."]}, "run_times": {"this_calculation": ["The learned potential PET-MAD, first guess at the structure, which DFT may not use (16 atoms): 13 s on 4 vCPUs (Intel Xeon).", "VASP, PBE single point, 2 runs (16 atoms, 32 k-points, spin-polarised, light settings): 25 to 35 s each on 32 vCPUs (AMD EPYC).", "The learned potential PET-OMat, finite-difference Hessian to precondition DFT's relaxation, 5 runs (16 atoms): 9 to 10 s each on 4 vCPUs (AMD EPYC), summing to 47 s.", "VASP, PBE relaxation, 5 runs (16 atoms): from 44 s (3×3×3 k-mesh, 3 steps) to 6.3 min (32 k-points, 18 steps) on 32 vCPUs, summing to 16 min.", "VASP, PBE single point with band energies (16 atoms, 32 k-points, bands at 40 k-points): 80 s on 32 vCPUs (AMD EPYC).", "Together these used 9.9 vCPU-hours."]}}